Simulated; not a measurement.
{"formula": "La2CrVS6", "space_group": "P2_1/c", "property": "band gap", "method": {"name": "HSE06, without phonons or spin–orbit coupling", "program": "dft", "known_error": "In our tests on 44 magnetic insulators of 3d metals, HSE06 missed the measured gap, mostly an edge of absorption, by 0.7 eV on average, and was usually too wide."}, "notes": ["The least direct gap is taken within one spin.", "HSE06 can open a false gap in a magnetic chalcogenide, pnictide or intermetallic compound of V, Cr, Fe, Co or Ni that is really a metal, or make a real gap far too wide: in one of our tests three times the measured one.", "Coordinates of k are in the reciprocal axes of the conventional cell.", "The remaining notes are on the crystal's structure and ground state.", "r²SCAN can choose the wrong magnetic order, or give one to a crystal that really has none."], "structure": {"cell": {"a": 6.391, "b": 6.988, "c": 11.242, "beta": 124.45}, "sites": [["La", "4e", 0.215, 0.0914, 0.7491], ["Cr", "2a", 0, 0, 0], ["V", "2d", 0.5, 0, 0.5], ["S", "4e", 0.1366, 0.1954, 0.4518], ["S", "4e", 0.2687, 0.6909, 0.4545], ["S", "4e", 0.3478, 0.0171, 0.2497]], "relaxed_in": "r²SCAN", "starting_structure": "a calculated one from the Alexandria database"}, "values": {"band_gap_eV": 1.73, "gap_type": "indirect", "valence_top_at": "Γ", "conduction_bottom_at": "zone-boundary point k = (0.5, 0, 0)", "least_direct_gap_eV": 1.77, "least_direct_gap_at": "Γ"}, "ground_state": {"method": "r²SCAN", "program": "dft", "energy_above_hull_meV_per_atom": 19, "band_gap_eV": 0.41, "magnetic_order": "ferromagnetic"}, "notes_on_the_results": {"notes": ["Both edges belong to the majority spin."]}, "run_times": {"this_property": ["HSE06 single point with band energies (20 atoms, 24 k-points, bands at 5 k-points, spin-polarised): 2.1 min on 16 vCPUs (AMD EPYC)."]}}